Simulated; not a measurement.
{"formula": "La2Rh6SnB", "space_group": "R-3m", "property": "optical response and colour of a metal", "method": {"name": "r²SCAN", "program": "dft", "known_error": "In our tests on 21 metals, its reflectance near 633 nm missed the measured one by 4 percentage points in the median, but by 19 to 28 in copper, TiN and AuAl₂, and in an earlier test by 38 in VN."}, "notes": ["The spectrum is that of independent particles, without local fields or spin–orbit coupling. The free electrons' damping isn't calculated, but taken as 0.1 eV. The transitions between bands are smeared by 0.1 eV, and their lifetimes, which would smooth peaks and dips, are left out.", "A reflectance is a flat surface's at normal incidence, and the colour is that of its mirror reflection in daylight. They and ε are means over polarisations. The film is free-standing and has that mean ε, and the sunlight is AM1.5G. The sphere is far smaller than the wavelength, and a value for a range is a mean over photon energy.", "r²SCAN misplaces the f levels of La, so the transitions from or to them are unreliable.", "The lowest plasmon is taken as the first energy at which ε₁ rises through zero with an ε₂ under 2, or under 5 if that zero is sharp. The strongest peak of energy loss can lie far higher. Over 8 eV ε₁ often grazes zero, so the plasmon can be many eV wide, and another zero could have counted. Its energy hasn't been tested against measurement."], "structure": {"cell": {"a": 5.768, "c": 19.259}, "sites": [["La", "6c", 0, 0, 0.266], ["Rh", "18h", 0.1589, 0.8411, 0.1097], ["Sn", "3a", 0, 0, 0], ["B", "3b", 0, 0, 0.5]], "relaxed_in": "r²SCAN", "starting_structure": "a calculated one from the Alexandria database"}, "values": {"unscreened_plasma_energy_of_free_electrons_eV": 3.16, "least_unscreened_plasma_energy_over_polarisations_eV": 2.6, "polarisation_of_plasmon_and_onset": "across c", "lowest_plasmon_eV": 12.14, "interband_onset_eV": null, "reflectance_percent": {"450 nm": 49, "550 nm": 57, "633 nm": 63, "650 nm": 63}, "permittivity_at_633_nm": {"ε1": -8.4, "ε2": 22}, "interband_ε2": {"0.5 eV": 59, "0.75 eV": 53, "1 eV": 50, "1.25 eV": 37, "1.5 eV": 32, "2 eV": 21, "3 eV": 11, "5 eV": 7.6}, "plasmonic_quality_−ε1/ε2_at_633_nm": 0.38, "colour_CIELAB": {"L*": 80, "a*": 3, "b*": 9, "C*": 9}, "sunlight_absorbed_by_an_opaque_piece_percent": 40, "daylight_through_a_10_nm_film_percent": 27, "width_of_hyperbolic_range_eV": 0.0, "absorption_of_a_small_sphere_in_water_um2_per_um3": {"400 to 700 nm": 19, "700 to 1350 nm": 4.2}, "mean_interband_ε2_from_800_to_2500_nm": 46}, "ground_state": {"method": "r²SCAN", "program": "dft", "energy_above_hull_meV_per_atom": 78, "magnetic_order": "none"}, "notes_on_the_results": {"notes": ["The free electrons' plasma energy is 3.16 eV (3.4 across c and 2.6 along c). The plasmon is given for light polarised across c, where the crystal conducts best. That polarisation's ε₁ first rises through zero at 0.52 eV, but with an ε₂ of 69 that is too damped to count as a plasmon. The lowest zero that is sharp, or has little loss, is the plasmon at 12.14 eV.", "For light polarised across c, the ε₂ of the transitions between bands is already over 1 at 0.3 eV, the lowest energy that is looked at, so no onset is given. A clear window, in which it stays under 1 just above the plasmon, is looked for only where the plasmon lies under 5 eV.", "At 633 nm, depending on the polarisation, it reflects 61% across c and 68% along c, a contrast of 8 points by the unrounded values.", "The absorption of a small sphere of it in water has no strong, clear peak between 0.5 and 5 eV, but rises to 62 μm² per μm³ by 5 eV. The sphere's plasmon needs ε₁ near −3.5 and a small ε₂.", "From 1.01 eV to 1.46 eV, ε₁ is negative for one polarisation and positive for another, and that is the widest of several such stretches. But to count as hyperbolic it has to be larger in size than ε₂ in both, and no such range is 0.05 eV wide. Within that stretch it comes nearest at 1.24 eV, where ε is −8.3 + 38i across c and 7.4 + 38i along c."]}, "run_times": {"this_property": ["r²SCAN single point with independent-particle optics (10 atoms, 432 k-points, 181 bands, k·p interpolation between the k-points): 4.2 min on 4 vCPUs (Intel Xeon)."]}}